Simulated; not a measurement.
{"material": "amorphous Ge₄₇S₃₀Te₂₃", "nominal_atomic_percent": {"Ge": 47.0, "S": 30.0, "Te": 23.0}, "how_its_cells_were_made": "A learned potential (a NEP) cooled 6 melts of about 100 atoms (starting temperature 1200 K) at 0.7 K/ps, under 0.3 GPa, and another, PET-MAD, annealed them. VASP, in r²SCAN+rVV10 without spin, then relaxed each glass's atoms and volume at 0 K. The melts were cooled under a load, which was chosen to bring six trial glasses near their measured densities. So fast a quench leaves more disorder than a real glass has, and the composition may really crystallise or unmix.", "cells": 6, "density": {"method": "The volume that VASP's r²SCAN+rVV10 gave after the learned potential's quench.", "known_error": "It was about 4% under the measured density in 32 chalcogenide glasses and films.", "g_per_cm3": 4.47}, "thermal_conductivity": {"method": "Calculated by the harmonic theory of Allen and Feldman, in r²SCAN+rVV10 without spin, by our plane-wave PAW DFT code. That relaxed each cell's atoms again at its volume, to 0.003 eV/Å, and found its force constants by perturbation theory, at 300 eV and Γ. They were interpolated to 4×4×4 wavevectors, with the long-ranged forces of the Born charges. Those forces are left out in cells 2 and 3, and the levels there are smeared by 0.05 eV. A mode's diffusivity sums its couplings to the others by the heat flux, and we gave that sum's delta function a Gaussian's standard deviation of 0.44 to 0.46 meV, which is four spacings of the lower half of the modes. The modes have Bose–Einstein statistics, and the structure is frozen at every temperature. Anharmonicity, the long free paths of sound waves, any electrons' heat and a film's interfaces are left out.", "known_error": "It usually reads low, and it failed its check on changes. For about 35 chalcogenide glasses and films at room temperature, it gave a median of about 0.75 of the measured value, and 0.6 to 1.15 for eight in ten. Most bulk selenides read about 0.7, as did Ge₂Sb₂Te₅, the best-measured film, while one laboratory's films and two Te-rich glasses mostly read high. It followed the changes among bulk Ge–Ga–Se glasses, but among like tellurides it did worse than assuming none. Other temperatures are unchecked, and many such glasses soften or crystallise below 600 K.", "numerical_tests": "In tests on about ten chalcogenide cells, another k-point moved the value at 300 K by up to 4%, and the recommended 500 eV by about 1% at most. Leaving out the Born charges' forces lowered it by 2 to 6%. VASP's force constants, with our own sum, gave 7% more in one cell. Twice the atoms moved GeSe₂'s by −1 ± 3%.", "cautions": ["Some of these results are doubtful; see the notes after them."], "at_300_k_w_per_m_k": 0.189, "its_standard_error_over_the_cells": 0.004, "by_cell_at_300_k_w_per_m_k": {"1": 0.198, "2": 0.199, "3": 0.17, "4": 0.185, "5": 0.19, "6": 0.19}, "thermal_diffusivity_at_300_k_mm2_per_s": 0.132, "by_temperature_w_per_m_k": {"100 K": 0.166, "150 K": 0.179, "200 K": 0.184, "250 K": 0.187, "300 K": 0.189, "400 K": 0.19, "500 K": 0.191, "600 K": 0.192}, "notes_on_the_results": {"cautions": ["In cells 1 and 6, some interpolated modes away from Γ are imaginary, and are left out.", "Cell 3: Its response to a field was very uneven, or off by over 10% by the program's estimate, so it was run again without the field."]}}, "minimum_thermal_conductivity": {"method": "Cahill and Pohl's formula, for comparison, with the speeds of sound from Voigt's averages of VASP's r²SCAN+rVV10 elastic constants. For those a learned potential proposed how the ions follow a strain.", "known_error": "It reads high. For about 35 chalcogenides, the value at 300 K was a median 1.3 times the measured one, and 1.1 to 2.1 for eight in ten. Such cells' Young's moduli average about 14% under the measured ones, so the speeds are probably a little low.", "longitudinal_and_transverse_speeds_km_per_s": [2.88, 1.63], "at_300_k_w_per_m_k": 0.37, "at_high_temperature_w_per_m_k": 0.38}, "thermodynamics": {"method": "Our harmonic sums over the same r²SCAN+rVV10 modes of our DFT code, at constant volume.", "known_error": "They weren't checked against measurements. They leave out anharmonicity, expansion, the glass transition and the configurational entropy.", "heat_capacity_j_per_g_k": {"100 K": 0.224, "150 K": 0.272, "200 K": 0.297, "250 K": 0.311, "300 K": 0.319, "400 K": 0.329, "500 K": 0.333, "600 K": 0.335}, "vibrational_entropy_at_300_k_j_per_k_and_mole_of_atoms": 38.2, "zero_point_energy_mev_per_atom": 29.9}, "vibrations": {"method": "Our sums over the same harmonic r²SCAN+rVV10 modes and Allen–Feldman diffusivities of our DFT code, with the cells pooled. A participation ratio is 1 where all atoms share a mode's energy equally.", "known_error": "They weren't checked against measurements. In four cells of various glasses, VASP's wavenumbers agreed within about 5 cm⁻¹ (root mean square). So small a cell describes the lowest band poorly, and overstates a localised mode's participation ratio.", "columns": ["per cent of the modes", "their mean diffusivity in mm²/s", "per cent of the conductivity at 300 K", "their mean participation ratio at Γ", "per cent of the infrared intensity at Γ, by the Born charges of cells 1, 4, 5 and 6"], "by_wavenumber_per_cm": {"0 to 50": [11.7, 0.369, 35.0, 0.36, 2.6], "50 to 100": [24.9, 0.197, 39.3, 0.43, 7.4], "100 to 150": [17.7, 0.104, 14.4, 0.33, 12.7], "150 to 200": [14.2, 0.054, 5.9, 0.21, 13.5], "200 to 250": [10.5, 0.034, 2.6, 0.12, 13.4], "250 to 300": [7.1, 0.021, 1.0, 0.07, 15.7], "300 to 350": [7.2, 0.024, 1.2, 0.07, 21.2], "350 to 400": [6.0, 0.016, 0.6, 0.06, 12.2], "400 to 450": [0.7, 0.003, 0.0, 0.03, 1.3]}}, "dielectric_response": {"method": "Perturbation theory in r²SCAN+rVV10 by our DFT code, on one shifted k-point, with the ions' part from the harmonic modes at Γ. One soft mode can dominate that part in a cell, so these are medians over cells 1, 4, 5 and 6.", "known_error": "These weren't checked against measurements, and defect levels in a quenched cell's gap can inflate them. In 99 chalcogenide cells the electronic constant was a median 6% above that of a method in VASP, and the static one 9%. In cells 1, 4, 5 and 6, the program warned that the k-points may be too few for this response.", "electronic_dielectric_constant": 12.2, "static_dielectric_constant": 28.4, "mean_born_charges_e": {"Ge": 2.18, "S": -2.22, "Te": -1.56}}, "run_times": ["r²SCAN+rVV10 relaxation, perturbation theory with a field and Allen–Feldman sums in our DFT code, 5 runs (100 atoms): 694 to 922 s each on 16 vCPUs (AMD EPYC).", "r²SCAN+rVV10 relaxation, perturbation theory and Allen–Feldman sums in our DFT code, 2 runs (100 atoms): 456 to 627 s each on 16 vCPUs (AMD EPYC)."]}